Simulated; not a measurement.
{"film": "amorphous In–Ga oxide (In:Ga = 1:1)", "defect": "an oxygen vacancy", "method": "Plane-wave PAW DFT in VASP 6.6.1, with the potentials In_d, Ga_d_GW, Zn, O and H, at 450 eV, in a periodic amorphous cell of about 72 metal atoms, made self-consistent at the one k-point (¼, ¼, ¼). Each run begins with a rough one in PBEsol, which in a charged cell gives a BRMIX warning, as it starts from neutral atoms. Every run is a single point at a structure that r²SCAN relaxed in our DFT code, in a cell that a learned potential had quenched. A defect's structure is a minimum from a search about one site. It needn't be the lowest there, nor its charge the stable one. The cell has one defect for about 100 O, and a uniform background cancels any charge. Its O are matched to the perfect film's by the least movement, which also names any vacant site, and a distance from the defect is from the nearest of that site and its H. The O K edge is the absorption of X-rays by one O's 1s electron, in the dipole approximation, as the mean of three polarisations. The cell is made self-consistent, without spin, with a whole 1s electron or half of one taken from that O and from the cell, in the meta-GGA r²SCAN or LAK. With that density held, the empty levels are found at four special k-points. A line's energy is its level, plus the cost in total energy of the whole hole in the same functional, plus one constant for each method, which puts crystalline ZnO's highest peak at 537.6 eV, the median of seven published spectra, which span 1.1 eV. Lines are Gaussians, 1 eV wide at half height, and there are no vibrations or excitations of a second electron. Everything is for 528 to 548 eV. The edge is where the cross-section first reaches 0.25 Mb, the mean energy is weighted by it, and a peak is a maximum that stands out by 3% of the highest. An initial-state shift is the depth of r²SCAN's 1s level with no hole, less the mean in the perfect cell. For that, the levels of the half of the atoms that lie furthest from the defect are aligned with the perfect cell's. The O is the hydroxyl's, or at a vacancy the one within 4 Å whose level the vacancy changes most, up or down. It's compared with the O at the same site of the perfect film. A film's spectrum would be the mean over all its O. In, Ga and Zn count as bonded to O within 2.65, 2.35 and 2.5 Å, and to H within 2.45, 2.2 and 2.25, and H to O within 1.3.", "film's_making": "The film is modelled by 8 cubic, periodic and stoichiometric cells of 180 atoms, with no surface and no hydrogen of their own. A learned potential cooled each from a melt, at 10 K/ps from 1,900 to 700 K, at no pressure. r²SCAN relaxed the cells to zero pressure, though a cube keeps a shear stress of about 1 GPa, and aged them: it put a vacancy (neutral, and +2) or a proton at each O, or a hydride beside each metal atom, relaxed, undid that and relaxed again, and kept any form that was over 0.04 eV lower with no O–O or metal–metal bond. A wider search can still find lower ones. A sputtered or ALD film isn't made so, and its structure may differ.", "known_errors": "At three sites in r²SCAN with a whole hole, a 3×3×3 mesh in place of the four k-points changed the cross-section by 1% on average, and moved the edge and peaks by at most 0.1 eV, though a faint peak can come or go. No larger cell was tried, and no second code has repeated a spectrum.", "lab_check": "Six measured peaks of crystalline β-Ga₂O₃, In₂O₃ and Mg(OH)₂ were compared with our nearest ones. On the scale that we had fixed beforehand, from the highest peaks of ZnO and MgO, r²SCAN's with a whole hole were 1.0 eV off on average, or 30% of the peaks' spacing, which misses our bar of 15%. That matched different peaks of MgO, so after seeing the spectra we set the scale here on ZnO alone. On it the miss is 0.5 eV (15%) with a whole hole in either functional, which is no fresh test. Half a hole does as well on the oxides, but gives no separate first peak in the hydroxide. The heights weren't checked, and we found no measured spectrum of a film like these or of a defect.", "series": "O K edges: oxygen vacancies in amorphous In–Ga oxide (In:Ga = 1:1)", "cell": {"name": "cell 1, site 163", "atoms_with_no_defect": "In36 Ga36 O108", "side_Å": 13.14, "film's_density_g/cm³": 6.02}, "charge": "0", "metals_about_the_vacant_site_in_the_perfect_film": "Ga3", "atoms_within_4_Å_of_the_defect_or_described_below,_by_their_numbers_in_this_cell,_xyz_in_Å": "the vacant site: 0.00 0.00 0.00; Ga 53: -0.85 0.50 -1.15; Ga 42: 0.39 1.47 0.80; Ga 46: 1.59 -1.85 -0.60; O 150: 2.51 -0.34 0.16; O 109: 0.42 0.56 -2.52; O 153: 0.95 -2.42 1.05; O 96: 0.10 -2.34 -1.56; O 169: 1.31 1.01 2.39; O 166: -2.27 -0.57 -1.75; O 165: 1.29 2.63 -0.40; O 136: -1.13 2.21 1.72; In 3: 1.94 -0.94 2.15; O 110: -1.76 2.23 -1.24; O 75: -1.79 -1.35 2.21; Ga 48: 1.47 2.05 -2.14; In 7: -2.07 0.66 2.70; In 8: -3.36 -1.22 -0.08; O 144: -3.50 0.68 0.89", "O": "atom 150", "is": "the most changed O within 4 Å", "neighbours_(and_how_many_O_each_metal_has)": "Ga at 1.92 Å (4 O), In at 2.12 Å (5 O), In at 2.15 Å (5 O)", "from_the_defect_Å": 2.53, "in_the_perfect_film": "Ga at 2.02 Å (5 O), In at 2.07 Å (5 O), In at 2.10 Å (5 O)", "moved_from_there_Å": 0.3, "initial-state_shift_in_r²SCAN_eV": -0.07, "of_which_the_change_from_the_perfect_film_eV": 0.54, "absorption_in_the_perfect_film": {"cross-section_in_Mb_at_every_0.5_eV_from_528_eV": {"r²SCAN, whole hole": "0.00 0.00 0.00 0.01 0.06 0.14 0.28 0.49 0.62 0.70 0.88 0.88 0.62 0.48 0.53 0.56 0.47 0.47 0.60 0.71 0.70 0.65 0.66 0.65 0.59 0.51 0.48 0.52 0.63 0.63 0.51 0.40 0.36 0.35 0.32 0.31 0.32 0.34 0.35 0.34 0.34", "r²SCAN, half a hole": "0.00 0.00 0.01 0.04 0.09 0.18 0.34 0.50 0.60 0.75 0.99 0.97 0.70 0.60 0.65 0.61 0.53 0.58 0.73 0.79 0.73 0.74 0.79 0.79 0.70 0.61 0.59 0.67 0.80 0.79 0.62 0.51 0.45 0.41 0.38 0.37 0.38 0.39 0.38 0.38 0.35", "LAK, whole hole": "0.00 0.00 0.00 0.02 0.07 0.17 0.31 0.48 0.59 0.69 0.88 0.84 0.59 0.48 0.53 0.52 0.44 0.48 0.61 0.69 0.66 0.62 0.63 0.61 0.55 0.48 0.46 0.50 0.60 0.62 0.52 0.42 0.37 0.34 0.31 0.31 0.33 0.35 0.35 0.34 0.34"}, "peaks_in_eV_(and_Mb)": {"r²SCAN, whole hole": "533.2 (0.93), 535.3 (0.57), 537.7 (0.72), 542.2 (0.65)", "r²SCAN, half a hole": "533.2 (1.03), 535.1 (0.65), 537.4 (0.80), 539.3 (0.80), 542.2 (0.82)", "LAK, whole hole": "533.2 (0.91), 535.2 (0.55), 537.6 (0.69), 542.3 (0.63)"}, "edge_eV": {"r²SCAN, whole hole": 530.9, "r²SCAN, half a hole": 530.73, "LAK, whole hole": 530.83}, "mean_energy_eV": {"r²SCAN, whole hole": 538.44, "r²SCAN, half a hole": 538.54, "LAK, whole hole": 538.43}}, "absorption_with_the_defect": {"cross-section_in_Mb_at_every_0.5_eV_from_528_eV": {"r²SCAN, whole hole": "0.00 0.00 0.00 0.00 0.03 0.13 0.26 0.44 0.69 0.90 1.00 0.99 0.79 0.54 0.44 0.49 0.54 0.46 0.45 0.59 0.71 0.71 0.65 0.58 0.49 0.42 0.38 0.37 0.41 0.56 0.62 0.53 0.47 0.48 0.43 0.35 0.32 0.32 0.35 0.37 0.38", "r²SCAN, half a hole": "0.00 0.00 0.00 0.02 0.07 0.17 0.31 0.46 0.63 0.79 1.03 1.24 1.02 0.67 0.60 0.66 0.60 0.51 0.57 0.72 0.81 0.78 0.77 0.69 0.59 0.49 0.43 0.42 0.52 0.67 0.70 0.63 0.62 0.60 0.49 0.40 0.36 0.38 0.40 0.40 0.43", "LAK, whole hole": "0.00 0.00 0.00 0.00 0.05 0.16 0.28 0.45 0.69 0.91 1.00 0.93 0.72 0.51 0.44 0.47 0.49 0.44 0.46 0.60 0.69 0.67 0.61 0.56 0.46 0.39 0.36 0.36 0.41 0.55 0.61 0.53 0.47 0.47 0.41 0.34 0.32 0.32 0.35 0.36 0.37"}, "peaks_in_eV_(and_Mb)": {"r²SCAN, whole hole": "533.2 (1.01), 535.9 (0.54), 538.2 (0.73), 542.9 (0.63)", "r²SCAN, half a hole": "533.5 (1.24), 535.5 (0.66), 538.0 (0.81), 542.8 (0.71)", "LAK, whole hole": "533.0 (1.00), 535.8 (0.49), 538.1 (0.70), 542.9 (0.61)"}, "edge_eV": {"r²SCAN, whole hole": 530.97, "r²SCAN, half a hole": 530.8, "LAK, whole hole": 530.89}, "mean_energy_eV": {"r²SCAN, whole hole": 538.41, "r²SCAN, half a hole": 538.48, "LAK, whole hole": 538.39}}, "change_from_the_perfect_film_eV": {"edge": {"r²SCAN, whole hole": 0.06, "r²SCAN, half a hole": 0.07, "LAK, whole hole": 0.06}, "mean energy": {"r²SCAN, whole hole": -0.03, "r²SCAN, half a hole": -0.06, "LAK, whole hole": -0.04}}, "run_times": ["r²SCAN ground state, with core levels and field gradients, in VASP, 2 runs (179 to 180 atoms): 489 to 832 s each on 16 vCPUs (AMD EPYC, Intel Xeon).", "r²SCAN single point with a core hole, and its absorption at that density, in VASP, 2 runs (179 to 180 atoms): 2,042 to 2,709 s each on 16 vCPUs (AMD EPYC, Intel Xeon).", "r²SCAN single point with half a core hole, and its absorption at that density, in VASP, 2 runs (179 to 180 atoms): 1,884 to 2,919 s each on 16 vCPUs (AMD EPYC, Intel Xeon).", "LAK single point with a core hole, and its absorption at that density, in VASP, 2 runs (179 to 180 atoms): 2,055 to 3,688 s each on 16 vCPUs (AMD EPYC, Intel Xeon).", "LAK ground state, with core levels and field gradients, in VASP, 2 runs (179 to 180 atoms): 1,090 to 1,675 s each on 16 vCPUs (AMD EPYC)."]}